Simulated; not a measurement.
{"formula": "Bi6SnSe10", "space_group": "R-3m", "property": "refractive index and optical absorption", "method": {"name": "r²SCAN+rVV10 by independent particles, moved to HSE06's gap, without excitons, local fields, phonons or spin–orbit coupling", "program": "dft", "known_error": "In our test on PbTe, whose gap spin–orbit coupling nearly closes, this method falsely made it a solar cell of 28% efficiency."}, "notes": ["Local fields would lower the index and the absorption most for light polarised perpendicular to its layers. In our tests on four layered semiconductors, that index less the one within the layers was 0.2 to 0.6 too high, so a large birefringence may be half the real one, and a small one many times too small or of the wrong sign. If p, d or f levels of Bi form a band edge, spin–orbit coupling mixes them, which can brighten a weak or forbidden transition, though not one that parity forbids, and can shrink the spread between polarisations.", "The onsets share the error of HSE06's gap. In our tests on 56 compounds of Tl, Pb or Bi, HSE06 without spin–orbit coupling missed the measured gap by 0.5 eV on average, and was usually too wide.", "Coordinates of k are in the reciprocal axes of the conventional cell.", "The remaining notes are on the crystal's structure and ground state.", "Without spin–orbit coupling, the gap in r²SCAN+rVV10 of a compound of Pb, Bi or Po can be far wider than the real one, as it is in PbTe and Bi₂Te₃.", "With spin–orbit coupling a gap in r²SCAN+rVV10 is usually too narrow, so it needn't be nearer the real one than the gap without."], "caution": "Some of these results are doubtful; see the notes after them.", "structure": {"cell": {"a": 4.154, "c": 98.286}, "sites": [["Bi", "6c", 0, 0, 0.2359], ["Bi", "6c", 0, 0, 0.2956], ["Bi", "6c", 0, 0, 0.4701], ["Sn", "3a", 0, 0, 0], ["Se", "6c", 0, 0, 0.0534], ["Se", "6c", 0, 0, 0.1171], ["Se", "6c", 0, 0, 0.1808], ["Se", "6c", 0, 0, 0.3512], ["Se", "6c", 0, 0, 0.415]], "relaxed_in": "r²SCAN+rVV10", "starting_structure": "a guess, made by putting other elements into another crystal's structure, and relaxing or resizing it with learned potentials"}, "values": {"refractive_index_at_long_wavelengths": 4.24, "electronic_permittivity": 18.0, "refractive_index_at_589_nm": 5.59, "refractive_index_at_589_nm_by_polarisation": {"across c": 5.87, "along c": 4.99}, "birefringence_at_long_wavelengths": 0.184, "birefringence_at_589_nm": 0.883, "abbe_number": null, "onset_of_direct_absorption_at_1_per_μm_eV": 1.16, "onset_above_band_gap_eV": 0.42, "onset_of_direct_absorption_at_10_per_μm_eV": 1.61, "direct_absorption_at_589_nm_per_μm": 29, "efficiency_of_an_ideal_solar_cell_0.5_μm_thick_by_direct_absorption_percent": 19.0}, "ground_state": {"method": "r²SCAN+rVV10", "program": "dft", "energy_above_hull_meV_per_atom": 4, "magnetic_order": "none"}, "notes_on_the_results": {"notes": ["Spin–orbit coupling takes much of HSE06's gap, so this spectrum, which lacks it, may be far from the real one.", "Every transition is moved up by 0.18 eV, which makes the least direct gap 0.74 eV, as in HSE06. That is also its band gap.", "The transition across r²SCAN+rVV10's least direct gap, at the zone-boundary point k = (0, 0, 1.5), is weak: its Kane energy 2|p|²/m is 0.41 eV, as a mean over polarisations (0.00 across c and 1.2 along c). The first transition at that point whose mean Kane energy is 1 eV or more lies 1.10 eV higher.", "Direct absorption that is under 1 per μm, but can still matter in a thick piece, begins at the least direct gap of 0.74 eV.", "Some polarisation reaches 1 per μm at 1.07 eV, and at 1.17 eV all of them do, a spread of 0.10 eV. By axis, it is first reached at 1.17 eV across c and 1.07 eV along c.", "Up to 8 eV, the mean ε₂, smoothed by 0.1 eV, has a peak of 38 at 2.9 eV.", "Light of 589 nm lies above the direct gap, so the index there is the real part of a complex one, which we haven't tested and which can change fast with the wavelength. The mean index rises by 0.2653 from 656 to 486 nm, for an Abbe number of 17.3, which doesn't count, since the crystal absorbs at or near those wavelengths.", "Sunlight (AM1.5G) offers 58.5 mA/cm² above the band gap of 0.74 eV, of which a film 500 nm thick on a mirror, with no reflection at its front, absorbs 45.6. With only the radiative loss of a perfect absorber with that gap, a film's efficiency would be 19.0%.", "Spin–orbit coupling, which is left out, narrows the least direct gap by 0.65 eV, and may move the onsets by as much. A solar cell's efficiency could be far from this one.", "Spin–orbit coupling may invert these bands, which would make this spectrum's edge false."]}, "run_times": {"this_property": ["HSE06 single point with band energies (17 atoms, 49 k-points, bands at 5 k-points): 51 s on 32 vCPUs (AMD EPYC).", "r²SCAN+rVV10 single point with independent-particle optics (17 atoms, 100 k-points, 219 bands, k·p interpolation between the k-points): 32 s on 16 vCPUs (AMD EPYC).", "r²SCAN+rVV10 single point with independent-particle optics (17 atoms, 100 k-points, 1 k-point for the optics, 27 empty bands): 33 s on 16 vCPUs (AMD EPYC).", "Together these used 45 vCPU-minutes."]}}